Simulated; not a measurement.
{"material": "Al0.75Sc0.25N with Ga on 16.7% of the cation sites, as a (0001) film at -3% biaxial strain", "series": ["Al0.75Sc0.25N with 8 X on cation sites, in a cell of 48 formula units, as a film at -3% strain: the element X changes", "Al0.75Sc0.25N with n Ga on cation sites, in a cell of 48 formula units, as a film at -3% strain: the number n changes", "Al0.75Sc0.25N with 8 Ga on cation sites, in a cell of 48 formula units, as a film: the strain changes"], "method": "Plane-wave PAW DFT in our DFT code, with static nuclei, in a neutral periodic cell of 48 formula units, Al28Sc12Ga8N48. Structures were searched with the learned potential PET-MAD, which also proposed the steps, and relaxed on r²SCAN+rVV10's forces at the k-point (¼, ¼, ¼). Values in r²SCAN, PBEsol and LDA are each relaxed again in that functional, on its own lattice, and HSE06's are single points on the r²SCAN+rVV10 structures. Energies, gaps and charges are taken on four k-points that include Γ, after a search for lower electronic states, which also tries spin in the main method, and in the others if the gap is narrow. A gap is between the last filled and the first empty level there, a defect's included. The smooth cutoff is centred at 570 eV, or 510 eV in HSE06. The film is a bulk cell with no surfaces, whose plane is held at this strain from the same composition's stress-free wurtzite phase (positive is tensile). Its height is free. The cations are in one fixed quasi-random arrangement. Coordinations are Hoppe's effective ones, with their weighted bond lengths. The layered structure is the wurtzite's own cell, relaxed with each column's mean buckling held at zero, so it needn't be a minimum. Two cells' levels are lined up by the mean electrostatic potential at their N atoms. There is no vibrational, surface or interface energy.", "known_errors": ["The checks against measurements give mean differences, for r²SCAN+rVV10 unless another method is named. Our marks were set beforehand. A value's is in brackets, and changes between compositions or stresses have to be within 50% of their size, with 80% going the right way.", "The lattice constant a, against AlScN and GaScN films: 0.8% off on 13 values (mark 1%); the changes are 31% off; 9 of 9 go the right way. This met our marks.", "The ratio c/a, against AlScN, AlBN, GaScN and ZnMgO films: 0.9% off on 20 values (mark 1.5%); the changes are 33% off; 12 of 12 go the right way. This met our marks.", "The HSE06 gap, against AlScN, AlBN, AlYN and ZnMgO films: 12% off on 13 values (mark 10%); the changes are 39% off; 7 of 8 go the right way. This missed our marks.", "The dopant's share past which rock salt is lower than wurtzite, against where it first appears in films: 33% off on 4 values (mark 25%). This missed our marks. It's 49% against 35 to 40% in AlScN, 37% against 58% in ZnMgO, and 19% against 30% in AlCrN.", "Other dopants weren't checked, nor the effects of vacancies or strain.", "VASP's r²SCAN+rVV10 differs by 1% on 7 energies (of 339 meV per formula unit on average).", "In undoped crystals, on 33 energies (of 350 meV per formula unit on average), the differences from the RPA are 3% for r²SCAN+rVV10, 5% for r²SCAN, 9% for PBEsol, 6% for LDA and 4% for HSE06.", "A doped cell's stress-free phases are searched twice, the second time harder. So a lower form may remain.", "Another quasi-random arrangement of the dopants changed 36 energies between phases by 5% on average, and 27 meV per formula unit at most."], "energy_over_the_wurtzite_phase_meV_per_formula_unit": {"layered hexagonal (held flat)": {"r²SCAN+rVV10": 572.1, "r²SCAN": 569.0, "PBEsol": 531.0, "LDA": 545.1, "HSE06": 566.7, "methods_agree_on_the_sign": "yes"}}, "lowest_of_these": {"r²SCAN+rVV10": "wurtzite", "r²SCAN": "wurtzite", "PBEsol": "wurtzite", "LDA": "wurtzite", "HSE06": "wurtzite"}, "changes": {"from": "Al0.75Sc0.25N with Ga on 16.7% of the cation sites, as a (0001) film at 0% biaxial strain", "the layered hexagonal (held flat) phase's energy over the wurtzite phase's, in meV per formula unit": {"r²SCAN+rVV10": 240.7, "r²SCAN": 230.0, "PBEsol": 237.9, "LDA": 249.9, "HSE06": 234.9, "methods_agree_on_the_sign": "yes"}, "the wurtzite phase's gap, in eV": {"r²SCAN+rVV10": 0.0, "r²SCAN": 0.01, "PBEsol": 0.07, "LDA": 0.06, "HSE06": 0.05, "methods_agree_on_the_sign": "too close to tell"}, "the wurtzite phase's last filled and first empty levels, in eV": {"HSE06": [-0.16, -0.11]}}, "phases": {"wurtzite": {"search": "PET-MAD relaxed 17 starts, of which 17 kept this phase, and r²SCAN+rVV10 refined 1.", "r²SCAN+rVV10": {"a_A": 3.131, "c_A": 5.19, "c_over_a": 1.658, "mean_u": 0.3761, "least_and_most_buckling_of_a_column_A": [0.47, 0.73], "volume_per_cation_site_A3": 22.03, "by_element": {"Al": {"coordination": 4.0, "bond_A": 1.877, "bader_charge_e": 2.5}, "Ga": {"coordination": 4.0, "bond_A": 1.934, "bader_charge_e": 1.65}, "Sc": {"coordination": 4.0, "bond_A": 2.047, "bader_charge_e": 1.87}, "N": {"coordination": 3.8, "bond_A": 1.915, "bader_charge_e": -2.2}}, "mean_stress_in_the_plane_GPa": -11.6}, "r²SCAN": {"a_A": 3.134, "c_A": 5.199}, "PBEsol": {"a_A": 3.135, "c_A": 5.195}, "LDA": {"a_A": 3.111, "c_A": 5.15}, "gap_eV": {"r²SCAN+rVV10": 3.93, "r²SCAN": 3.96, "PBEsol": 3.5, "LDA": 3.48, "HSE06": 4.84}}, "layered hexagonal (held flat)": {"r²SCAN+rVV10": {"a_A": 3.131, "c_A": 4.858, "c_over_a": 1.552, "mean_u": 0.5, "least_and_most_buckling_of_a_column_A": [0.0, 0.0], "volume_per_cation_site_A3": 20.62, "by_element": {"Al": {"coordination": 3.2, "bond_A": 1.773, "bader_charge_e": 2.51}, "Ga": {"coordination": 3.0, "bond_A": 1.8, "bader_charge_e": 1.68}, "Sc": {"coordination": 3.8, "bond_A": 1.987, "bader_charge_e": 1.85}, "N": {"coordination": 3.1, "bond_A": 1.812, "bader_charge_e": -2.21}}, "mean_stress_in_the_plane_GPa": -44.8}, "r²SCAN": {"a_A": 3.134, "c_A": 5.029}, "PBEsol": {"a_A": 3.135, "c_A": 4.758}, "LDA": {"a_A": 3.111, "c_A": 4.689}, "gap_eV": {"r²SCAN+rVV10": 2.71, "r²SCAN": 2.99, "PBEsol": 2.09, "LDA": 2.0, "HSE06": 3.5}, "last_filled_and_first_empty_levels'_shifts_from_the_wurtzite_phase_eV": {"HSE06": [1.17, -0.18]}}}, "r²SCAN+rVV10_structure_of_the_wurtzite_phase": {"cell_A": [[9.392, 0.0, 0.0], [0.0, 10.845, 0.0], [0.0, 0.0, 10.381]], "fractional_positions": {"Al": "0.0000 0.0033 0.9971; 0.1612 0.2510 0.0033; 0.9984 0.1636 0.2473; 0.1633 0.4131 0.2454; 0.9942 0.0014 0.5002; 0.9949 0.1657 0.7507; 0.9988 0.4985 0.9967; 0.1588 0.9218 0.2575; 0.9952 0.4986 0.5026; 0.1581 0.7529 0.5029; 0.9934 0.6657 0.7467; 0.1588 0.9179 0.7447; 0.3300 0.1727 0.2582; 0.5021 0.4108 0.2557; 0.5078 0.2505 0.4954; 0.3316 0.4971 0.0082; 0.5010 0.7494 0.9973; 0.5049 0.9219 0.2554; 0.5067 0.7503 0.5041; 0.5036 0.9148 0.7455; 0.8364 0.2472 0.9971; 0.6698 0.1627 0.2566; 0.8340 0.2489 0.5025; 0.6732 0.1636 0.7442; 0.8371 0.7493 0.9947; 0.8385 0.9207 0.2487; 0.6731 0.5001 0.5032; 0.8390 0.9173 0.7482", "Ga": "0.1553 0.2523 0.4982; 0.1597 0.4154 0.7557; 0.0012 0.6692 0.2529; 0.6730 0.9990 0.5018; 0.8373 0.4143 0.7502; 0.6688 0.5024 0.0003; 0.8336 0.7507 0.5024; 0.6733 0.6710 0.7523", "Sc": "0.1545 0.7497 0.9980; 0.3299 0.9971 0.0089; 0.5053 0.2529 0.0086; 0.3333 0.9975 0.4872; 0.3304 0.1636 0.7446; 0.5060 0.4145 0.7479; 0.3342 0.6709 0.2481; 0.3286 0.4966 0.4917; 0.3317 0.6701 0.7482; 0.6725 0.9958 0.9959; 0.8376 0.4125 0.2499; 0.6699 0.6734 0.2468", "N": "0.0015 0.0028 0.1832; 0.1623 0.2479 0.1886; 0.9918 0.1627 0.4322; 0.1456 0.4153 0.4257; 0.9974 0.0044 0.6841; 0.1492 0.2519 0.6855; 0.0001 0.1678 0.9363; 0.1652 0.4161 0.9454; 0.0119 0.5058 0.1775; 0.1604 0.7633 0.1948; 0.0004 0.6616 0.4413; 0.1469 0.9129 0.4375; 0.9999 0.5037 0.6854; 0.1487 0.7554 0.6865; 0.9844 0.6549 0.9270; 0.1560 0.9240 0.9262; 0.3314 0.0037 0.2182; 0.5025 0.2448 0.2081; 0.3336 0.1832 0.4406; 0.5165 0.4141 0.4381; 0.3321 0.9837 0.6881; 0.5136 0.2397 0.6763; 0.3245 0.1730 0.9445; 0.4962 0.4268 0.9446; 0.3343 0.4850 0.1940; 0.5007 0.7686 0.1763; 0.3322 0.6822 0.4515; 0.5157 0.9078 0.4347; 0.3243 0.4936 0.6870; 0.5120 0.7550 0.6837; 0.3386 0.6605 0.9529; 0.4981 0.9068 0.9260; 0.6692 0.0008 0.1982; 0.8321 0.2358 0.1804; 0.6718 0.1675 0.4389; 0.8336 0.4140 0.4506; 0.6715 0.9977 0.6933; 0.8349 0.2459 0.6855; 0.6781 0.1710 0.9249; 0.8367 0.4121 0.9425; 0.6571 0.4952 0.1867; 0.8457 0.7611 0.1773; 0.6656 0.6628 0.4463; 0.8381 0.9165 0.4331; 0.6794 0.5070 0.6846; 0.8379 0.7555 0.6893; 0.6687 0.6719 0.9431; 0.8495 0.9099 0.9303"}}, "run_times": ["one phase's search with PET-MAD, and its r²SCAN+rVV10 relaxations in our DFT code, 2 runs (96 atoms): 133 to 204 s each on 8 vCPUs (AMD EPYC).", "one phase's r²SCAN+rVV10 relaxations in our DFT code as a clamped film, with starts and steps from PET-MAD (96 atoms): 99 s on 8 vCPUs (AMD EPYC).", "one route's r²SCAN+rVV10 relaxations and elastic bands in our DFT code, with starts and steps from PET-MAD (96 atoms): 1,014 s on 8 vCPUs (AMD EPYC).", "r²SCAN+rVV10 single points in our DFT code, with a search for lower electronic states and Bader charges (96 atoms): 566 s on 8 vCPUs (Intel Xeon).", "the phases, bands and saddle relaxed again in r²SCAN, in our DFT code, with steps from PET-MAD (96 atoms): 921 s on 8 vCPUs (Intel Xeon).", "r²SCAN single points in our DFT code, with a search for lower electronic states (96 atoms): 189 s on 8 vCPUs (AMD EPYC).", "the phases, bands and saddle relaxed again in PBEsol, in our DFT code, with steps from PET-MAD (96 atoms): 582 s on 8 vCPUs (Intel Xeon).", "PBEsol single points in our DFT code, with a search for lower electronic states (96 atoms): 55 s on 8 vCPUs (Intel Xeon).", "the phases, bands and saddle relaxed again in LDA, in our DFT code, with steps from PET-MAD (96 atoms): 882 s on 8 vCPUs (AMD EPYC).", "LDA single points in our DFT code, with a search for lower electronic states (96 atoms): 84 s on 8 vCPUs (Intel Xeon).", "HSE06 single points in our DFT code, with a search for lower electronic states (96 atoms): 27 s on one H100."]}